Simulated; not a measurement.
{"title": "Selective deposition: MoO₂Cl₂ [dichlorodioxomolybdenum] on a layer of the inhibitor CF₃COOH [trifluoroacetic acid] on amorphous SiO₂ with 4.1 OH per nm²", "layer": {"each_molecule_binds_by": "CF₃COOH + OH* → C₂O₂F₃* + H₂O", "molecules_in_the_full_cell": 5, "molecules_per_nm2": 3.4, "note": "The layer is taken as given here, whether or not it would form and last at a process's temperature."}, "notation": "A star marks what is bound to the surface, and an inhibitor's group is written as its formula in square brackets.", "series": [{"series": "Selective deposition: MoO₂Cl₂ [dichlorodioxomolybdenum] on a layer of CF₃COOH [trifluoroacetic acid] on each surface", "what_changes": "the surface"}, {"series": "Selective deposition: each precursor on a layer of CF₃COOH [trifluoroacetic acid] on amorphous SiO₂ with 4.1 OH per nm²", "what_changes": "the precursor"}, {"series": "Selective deposition: MoO₂Cl₂ [dichlorodioxomolybdenum] on a layer of each inhibitor on amorphous SiO₂ with 4.1 OH per nm²", "what_changes": "the inhibitor"}], "method": {"slab": "The slab was cut from a glass that the learned potential PET-MAD-S 1.6 quenched from the melt, and that r²SCAN+rVV10 relaxed to zero stress. Its lower part is held, and the cut bonds there are capped with H or OH. That potential chose which silanols to condense, and annealed the top, and r²SCAN+rVV10 then chose among several forms. Learned potentials proposed the layer's packing. For this record DFT relaxed all but the 34 held atoms of the slab's 126 (Si₂₉C₁₀H₇O₆₅F₁₅), in a periodic cell of 12.05 by 12.04 Å at 91° (1.45 nm²) that is 27.5 Å high. Those atoms and that height are the full layer's.", "dft": "Plane-wave PAW DFT, with a cutoff of 570 eV (around which the plane waves fade out), the Γ point alone, Gaussian smearing of 0.01 eV and a dipole correction. Each gas is one molecule in a box, at the same cutoff. Structures were converged on r²SCAN+rVV10's own forces, to 0.05 eV/Å, or at worst 0.1, unless a doubt says otherwise, by our optimiser, in which a learned potential only chooses the next point. Each energy is then a single point with a search for lower electronic states, magnetic ones included. The values in HSE06-D3(BJ), optB88-vdW, rev-vdW-DF2 and ωB97M-V are such single points on r²SCAN+rVV10's structures, and not those methods' own minima or saddles.", "search": "The structures were proposed by the potential PET-MAD (PET-MAD-S 1.6, learned from r²SCAN without spin), with D3(BJ) added. For binding, the whole precursor was dropped on the layer from up to 32 starts, and the lowest were briefly annealed with the layer. A reaction's own start counts as bound too, unless the potential's way in to it has a hump that would hinder it. A lower start behind such a hump is noted, or listed as a reaction if it binds by over 1.8 eV. Each search's energies count from the lowest, in DFT, of a few forms of the layer alone, among them any lower one that it had itself made. These reactions were searched, unless a note says otherwise: up to three sorts with the face itself, at the roomiest places that the layer leaves, and the likeliest of a few sorts of attack on the inhibitor. For each, the precursor was lowered into the layer from up to 32 starts, held with its bonds half made, and annealed. The lowest structures were climbed to saddles, or scanned along those bonds. Where the top was low, the precursor was also drawn back out by stages, to look for a higher point on its way in. DFT then converged the best path's top and its products, but didn't follow the path between them. A saddle has a negative curvature in DFT along the reacting bonds, and may have soft unstable motions besides. Where none was reached, the top is a structure that springs held, without the springs' energy, which can lie above or below the true saddle. Where the way in has a top too, the values are for the one whose free energy at 500 K is estimated to be higher, and each rate takes whichever is higher by its own method and temperature. A second learned potential also annealed some of the best structures, and its structure is used where DFT found that clearly lower. A lower pose or path, or another reaction altogether, may exist.", "states": "All of these are r²SCAN+rVV10's, unless a key names another method. An atom's number is its place in the cell, and a bonded neighbour is any atom within about 1.3 times the sum of the covalent radii, which at a saddle can be a mere contact. Energies count from the surface before the step, with any arriving gas far away. A slab's gap and edges are those of the whole thin slab at its k-points, surface states and underside included, so they aren't the material's own. The dipole is the whole cell's, and is positive where its positive end is on top. The room above a site is the mean distance to the inhibitors' nearest heavy atom from points 1.5, 3 and 4.5 Å above it, each counted up to 6 Å. Positions are those of the precursor and the atoms that hold it, with the vacuum along +z.", "rates": "Rates are by transition-state theory, from each named method's energies on r²SCAN+rVV10's structures, with a value for each temperature. The spread is the range of the methods' logarithms. rev-vdW-DF2 and optB88-vdW are close kin, so their agreement shows little. Gases are ideal, with their translation, rigid rotation, symmetry number and spin. Calculated vibrations are r²SCAN+rVV10's harmonic ones, of the whole molecule and of the surface's light atoms that it engages. A small imaginary one counts as real, and any under 50 cm⁻¹ is raised to that. Estimated vibrations come from a rule of ours, which turns a gas's rigid motions into soft vibrations and is fitted to calculated ones, so their prefactors are only typical ones. On 919 calculated states, most of them outside that fit, it misses the free energy's thermal part by 12% on average (about 13-fold in a rate at 280 °C), and by far more with bulky ligands, so it's shifted to match a like calculated state where there is one. Every site is taken to cover 0.2 nm², to match the calculated one, to ignore its neighbours and to trap each molecule that strikes it while it's empty. Desorption follows from that by detailed balance. “At once” marks a constant over kT/h, about 10¹³ s⁻¹, where this theory fails and no spread is given. A reaction's rate is how fast an unreacted site is converted for good, if that were its only reaction. A product can fall back until its by-product leaves, or until a further step uses it up, which is assumed to take a second. Only the time that a site spends unreacted is counted, so a rate can exceed that step's. The rate includes the wait for a molecule, so it can't exceed the collisions, and methods that all reach that limit may still differ on the barrier. Tunnelling, other conformers and a weakly bound molecule's free gliding are left out, so the spread isn't the whole error. These are single steps on an ideal face, and not rates of growth."}, "known_errors": ["This method's transition states missed our check against measurements: r²SCAN+rVV10 put 18 of 19, mostly of small molecules on silicon and metals, lower against the gas than experiments do, and was off by 0.38 eV on average (76% of their mean size, or 3.7 decades in a rate at 250 °C), and rev-vdW-DF2 by 0.30 eV (59%). A second check judged r²SCAN+rVV10's mean errors by pass marks that we fixed beforehand. Its measurements are mostly of small molecules, and its desorptions mostly of weakly bound ones, near 200 K. The 55 free-energy barriers to desorption from metals were 22% off, mostly too high, which passes, but is no better than guessing one value for all (rev-vdW-DF2 was 30% off, mostly too low, and misses). Without Au and Ag r²SCAN+rVV10's error is 32%, which would miss. The 31 on bare oxides and graphite were 18% off, which passes (rev-vdW-DF2 was 29% off, and misses). The 20 prefactors of desorption were 1.5 decades off, mostly too high, which only just passes, but is no better than guessing one value for all. The 16 free-energy barriers to a first reaction on metals were 26% off, mostly too low, which misses (rev-vdW-DF2 was 26% off, mostly too low, and misses). The 14 free-energy barriers to a layer's decomposition on metals were 51% off, mostly too high, which misses, and is no better than guessing one value for all (rev-vdW-DF2 was 50% off, and misses). The worst was four times too high, in a perfect layer that left its fragments no free site, and 3 more layers gave no value. The 10 chances that a precursor reacts at a collision were 4.2 decades off, too high in 8, which misses, and is no better than guessing one value for all (rev-vdW-DF2 was 4.0 decades off, too high in 8, and misses). About half of those references are our estimates from the dose that saturates a face, whereas the calculation is for its best site. The 12 chances that H₂ or CH₄ reacts at a collision with a metal were 1.6 decades off, too high in 12, which passes (rev-vdW-DF2 was 1.0 decades off, too high in 10, and passes). The 43 full layers' densities were 27% off, which misses. On metals the outcome was right for 42 of 43 molecules that react on heating, and 18 of 27 that leave whole, which misses. Another 5 of its slowest cases hadn't ended. No rate was checked for a precursor of Mo, Ru or Hf, on a native oxide, or for any precursor on a layer.", "The layer is one packing in a small periodic cell, on an ideal slab, and a missing molecule repeats in every cell. A real layer has a range of gaps, and boundaries and dirt, and can spread aside to make room. A co-reactant can also change it, as by hydrolysing a silane's remaining ligands. So these numbers don't say whether a real film grows. No barrier in a layer has been checked against a measurement.", "Forty cases on layers were searched again, from another seed and with twice the effort. In r²SCAN+rVV10, 76 bound states moved by 0.06 eV on average (5% of the binding), and three were lower by 0.2 to 0.9 eV. 126 reactions' tops moved by 0.15 eV (13% of their mean distance from the gas's level): 12 were lower by 0.2 to 1.3 eV, and 14 higher by 0.2 to 1.0. So the fastest rate at 250 °C moved over a hundredfold on 17 of 75 faces. Both searches share their potentials and their rules for sites, and can miss the same path.", "Outside the rates, energies are electronic ones, extrapolated to no smearing, with no zero-point, thermal or entropy terms and no spin–orbit coupling. They hold for this slab and coverage, and the slab's size wasn't varied for this case.", "These are calculated steps on ideal slabs, and no forecast of whether or where a film grows, even where the methods agree. A rule that we built on such steps called 22 of 50 published cases of selective deposition rightly (44%), where always saying “no selectivity” gets 25.", "The SiO₂ slab isn't in its lowest form. The values here count from the slab as it was prepared, unless they say otherwise."], "doubts": ["This is one patch of 1.5 nm² of one glass, whose sites differ from each other and from other patches'. It has strained small rings, and hollows about 5 Å deep."], "on_the_full_layer": {"the_layer_alone": {"room_above_the_roomiest_site_Å": 3.1, "gap_eV": {"r²SCAN+rVV10": 4.98, "HSE06-D3(BJ)": 6.46}, "band_edges_from_the_vacuum_eV": {"r²SCAN+rVV10": {"highest_filled": -8.24, "lowest_empty": -3.26}, "HSE06-D3(BJ)": {"highest_filled": -9.22, "lowest_empty": -2.76}}, "dipole_e_Å": -0.94}, "binding": {"value": {"quantity": "adsorption energy of the whole precursor, which is negative where it binds", "eV": {"r²SCAN+rVV10": -0.53, "HSE06-D3(BJ)": -0.42, "optB88-vdW": -0.53, "rev-vdW-DF2": -0.34, "ωB97M-V": -0.48}, "agreement": "The slab's 5 methods with dispersion agree on the sign, and span 0.19 eV, or 36% of r²SCAN+rVV10's value."}, "held_by": "no bond or hydrogen bond, going by distances", "shortest_distances_Å": {"its Mo to an inhibitor's O": 2.7}, "height_of_its_Mo_above_the_undisturbed_layer's_highest_heavy_atom_Å": -0.1, "bader_charge_of_the_bound_molecule_e": 0.01}, "reactions": [{"sort": "exchange of its Cl with the face's O–H", "equation": "O–H* + MoO₂Cl₂ → O–MoO₂Cl* + HCl", "outcome": "DFT converged a saddle, which in the learned potential leads from the whole precursor to the products. On the way in between the inhibitors, the potential found no hump that lay above both its own top of the reaction and a level 1.1 eV under the gas.", "values": [{"quantity": "energy of the saddle, from the layer and the gas apart", "eV": {"r²SCAN+rVV10": 0.85, "HSE06-D3(BJ)": 1.14, "optB88-vdW": 0.89, "rev-vdW-DF2": 1.14, "ωB97M-V": 0.96}, "agreement": "The slab's 5 methods with dispersion agree on the sign, and span 0.29 eV, or 34% of r²SCAN+rVV10's value."}, {"quantity": "barrier, from the bound precursor to the saddle", "eV": {"r²SCAN+rVV10": 1.38, "HSE06-D3(BJ)": 1.56, "optB88-vdW": 1.42, "rev-vdW-DF2": 1.49, "ωB97M-V": 1.44}, "agreement": "The slab's 5 methods with dispersion span 0.18 eV, or 13% of r²SCAN+rVV10's value."}, {"quantity": "reaction energy with all the products on the surface, from the layer and the gas apart", "eV": {"r²SCAN+rVV10": 0.34, "HSE06-D3(BJ)": 0.54, "optB88-vdW": 0.33, "rev-vdW-DF2": 0.6, "ωB97M-V": 0.33}, "agreement": "The slab's 5 methods with dispersion agree on the sign, and span 0.27 eV, or 79% of r²SCAN+rVV10's value."}, {"quantity": "reaction energy with its last product in the gas, from the layer and the gas apart", "eV": {"r²SCAN+rVV10": 0.62, "HSE06-D3(BJ)": 0.81, "optB88-vdW": 0.63, "rev-vdW-DF2": 0.85, "ωB97M-V": 0.58}, "agreement": "The slab's 5 methods with dispersion agree on the sign, and span 0.27 eV, or 44% of r²SCAN+rVV10's value."}], "states": [{"state": "the reaction's top", "energy_eV": 0.85, "lengths_Å": {"H91–Cl131": 1.42, "Mo127–O90": 2.14, "O90–H91": 1.4, "Mo127–Cl131": 2.73}, "height_of_its_Mo_above_the_undisturbed_layer's_highest_heavy_atom_Å": -1.5, "bonded_neighbours_Å": {"O90": "Si72 1.62, Mo127 2.14", "H91": "Cl131 1.42", "Mo127": "O128 1.68, O129 1.68, O90 2.14, O99 2.37, Cl130 2.26, Cl131 2.73", "Cl131": "H91 1.42, Mo127 2.73"}, "bader_charges_e": {"O90": -1.46, "H91": 0.48, "Mo127": 2.57, "Cl131": -0.48}, "gap_eV": {"r²SCAN+rVV10": 3.76, "HSE06-D3(BJ)": 4.96}, "dipole_e_Å": -1.2}, {"state": "the products on the surface", "energy_eV": 0.34, "lengths_Å": {"H91–Cl131": 1.29, "Mo127–O90": 1.96, "O90–H91": 5.93, "Mo127–Cl131": 5.0}, "height_of_its_Mo_above_the_undisturbed_layer's_highest_heavy_atom_Å": -1.7, "bonded_neighbours_Å": {"O90": "Si72 1.61, Mo127 1.96", "H91": "Cl131 1.29", "Mo127": "O129 1.68, O128 1.68, O90 1.96, O99 2.42, Cl130 2.26", "Cl131": "H91 1.29"}, "bader_charges_e": {"O90": -1.43, "H91": 0.36, "Mo127": 2.59, "Cl131": -0.35}, "gap_eV": {"r²SCAN+rVV10": 3.92, "HSE06-D3(BJ)": 4.98}, "dipole_e_Å": -1.39}, {"state": "the surface without what leaves", "energy_eV": 0.62, "lengths_Å": {"Mo127–O90": 1.95}, "height_of_its_Mo_above_the_undisturbed_layer's_highest_heavy_atom_Å": -1.7, "bonded_neighbours_Å": {"O90": "Si72 1.61, Mo127 1.95", "Mo127": "O129 1.68, O128 1.68, O90 1.95, O99 2.43, Cl130 2.27"}, "bader_charges_e": {"O90": -1.43, "Mo127": 2.59}, "gap_eV": {"r²SCAN+rVV10": 4.25, "HSE06-D3(BJ)": 5.46}, "dipole_e_Å": -1.25}], "positions_Å": {"the reaction's top": "Si72 8.28 6.32 14.79; O90 8.28 5.13 15.88; H91 9.13 4.07 16.22; O99 6.55 3.94 17.87; Mo127 8.34 5.50 17.99; O128 9.68 6.50 17.89; O129 7.04 6.57 18.03; Cl130 8.51 4.70 20.10; Cl131 9.70 3.26 17.24"}}, {"sort": "an attack at the O that anchors the inhibitor, with a ligand going to the face's Si", "equation": "[C₂F₃O₂]* + MoO₂Cl₂ → Cl* + [C₂F₃O₂]MoO₂Cl"}], "rates": {"celsius": [250, 400, 550], "gas_pressure_Pa": 10, "log10_collisions_with_a_site_per_second": [4.2, 4.2, 4.1], "the_whole_molecule": {"vibrations": "estimated", "entropy_of_adsorption_J_per_mol_K_at_400_C_and_1_bar": -163, "desorption": {"log10_rate_constant_per_second": {"r²SCAN+rVV10": [12.7, "at once", "at once"], "rev-vdW-DF2": ["at once", "at once", "at once"], "optB88-vdW": [12.7, "at once", "at once"], "HSE06-D3(BJ)": ["at once", "at once", "at once"], "ωB97M-V": ["at once", "at once", "at once"]}}, "log10_share_of_sites_taken_if_it_did_not_react": {"r²SCAN+rVV10": [-8.5, -9.4, -9.9], "rev-vdW-DF2": [-10.3, -10.8, -11.1], "optB88-vdW": [-8.5, -9.4, -9.9], "HSE06-D3(BJ)": [-9.6, -10.2, -10.6], "ωB97M-V": [-9.0, -9.8, -10.2], "spread": [1.8, 1.4, 1.2]}}, "reactions": [{"equation": "O–H* + MoO₂Cl₂ → O–MoO₂Cl* + HCl", "vibrations": "calculated and estimated", "over_its_transition_state_from_the_bound_molecule": {"log10_prefactor_per_second_at_400_C": 11.6, "arrhenius_activation_energy_eV_at_400_C": {"r²SCAN+rVV10": 1.26, "rev-vdW-DF2": 1.37, "optB88-vdW": 1.3, "HSE06-D3(BJ)": 1.44, "ωB97M-V": 1.32}, "log10_rate_constant_per_second": {"r²SCAN+rVV10": [-0.6, 2.1, 3.9], "rev-vdW-DF2": [-1.6, 1.3, 3.2], "optB88-vdW": [-1.0, 1.8, 3.6], "HSE06-D3(BJ)": [-2.3, 0.8, 2.8], "ωB97M-V": [-1.1, 1.7, 3.5], "spread": [1.7, 1.3, 1.1]}}, "log10_reverse_rate_constant_per_second": {"r²SCAN+rVV10": [7.9, 9.0, 9.8], "rev-vdW-DF2": [7.6, 8.8, 9.6], "optB88-vdW": [7.4, 8.7, 9.5], "HSE06-D3(BJ)": [7.0, 8.4, 9.3], "ωB97M-V": [6.7, 8.2, 9.1], "spread": [1.2, 0.8, 0.7]}, "desorption_of_its_by_product": "at once", "log10_chance_that_a_colliding_molecule_reacts_before_it_leaves": {"r²SCAN+rVV10": [-13.2, -11.4, -10.2], "rev-vdW-DF2": [-16.1, -13.6, -12.0], "optB88-vdW": [-13.6, -11.7, -10.4], "HSE06-D3(BJ)": [-16.1, -13.6, -12.0], "ωB97M-V": [-14.3, -12.2, -10.9], "spread": [2.9, 2.2, 1.8]}, "log10_rate_per_site_per_second_if_it_were_the_only_reaction": {"r²SCAN+rVV10": [-9.0, -7.2, -6.1], "rev-vdW-DF2": [-11.9, -9.4, -7.9], "optB88-vdW": [-9.4, -7.6, -6.3], "HSE06-D3(BJ)": [-11.9, -9.4, -7.9], "ωB97M-V": [-10.1, -8.1, -6.7], "spread": [2.9, 2.2, 1.8]}}, {"equation": "[C₂F₃O₂]* + MoO₂Cl₂ → Cl* + [C₂F₃O₂]MoO₂Cl, where the inhibitor's group is in square brackets", "vibrations": "estimated", "over_its_transition_state_from_the_bound_molecule": {"log10_prefactor_per_second_at_400_C": 11.6, "log10_rate_constant_per_second": {"r²SCAN+rVV10": [-5.0, -1.3, 1.0], "rev-vdW-DF2": [-5.1, -1.4, 1.0], "optB88-vdW": [-4.2, -0.7, 1.5], "HSE06-D3(BJ)": [-5.6, -1.8, 0.7], "ωB97M-V": [-4.6, -1.0, 1.3], "spread": [1.4, 1.1, 0.8]}}, "log10_rate_per_site_per_second_if_it_were_the_only_reaction": {"r²SCAN+rVV10": [-13.5, -10.7, -8.9], "rev-vdW-DF2": [-15.4, -12.2, -10.1], "optB88-vdW": [-12.7, -10.1, -8.4], "HSE06-D3(BJ)": [-15.1, -12.0, -10.0], "ωB97M-V": [-13.6, -10.8, -9.0], "spread": [2.7, 2.1, 1.7]}}]}}, "on_the_layer_with_one_molecule_missing": {"the_layer_alone": {"room_above_the_roomiest_site_Å": 3.7, "gap_eV": {"r²SCAN+rVV10": 5.1, "HSE06-D3(BJ)": 6.58}, "band_edges_from_the_vacuum_eV": {"r²SCAN+rVV10": {"highest_filled": -8.22, "lowest_empty": -3.12}, "HSE06-D3(BJ)": {"highest_filled": -9.19, "lowest_empty": -2.61}}, "dipole_e_Å": -0.68}, "binding": {"value": {"quantity": "adsorption energy of the whole precursor, which is negative where it binds", "eV": {"r²SCAN+rVV10": -0.73, "HSE06-D3(BJ)": -0.77, "optB88-vdW": -0.8, "rev-vdW-DF2": -0.56, "ωB97M-V": -0.76}, "agreement": "The slab's 5 methods with dispersion agree on the sign, and span 0.24 eV, or 33% of r²SCAN+rVV10's value."}, "held_by": "no bond or hydrogen bond, going by distances", "shortest_distances_Å": {"its Mo to the face's O": 2.95}, "height_of_its_Mo_above_the_undisturbed_layer's_highest_heavy_atom_Å": -1.6, "bader_charge_of_the_bound_molecule_e": 0.01}, "reactions": [{"sort": "exchange of its Cl with the face's O–H", "equation": "O–H* + MoO₂Cl₂ → O–MoO₂Cl* + HCl", "outcome": "DFT converged a saddle, which in the learned potential leads from the whole precursor to the products. On the way in between the inhibitors, the potential found no hump that lay above both its own top of the reaction and a level 1.1 eV under the gas.", "values": [{"quantity": "energy of the saddle, from the layer and the gas apart", "eV": {"r²SCAN+rVV10": 0.26, "HSE06-D3(BJ)": 0.32, "optB88-vdW": 0.3, "rev-vdW-DF2": 0.55, "ωB97M-V": 0.34}, "agreement": "The slab's 5 methods with dispersion agree on the sign, and span 0.29 eV, or 112% of r²SCAN+rVV10's value."}, {"quantity": "barrier, from the bound precursor to the saddle", "eV": {"r²SCAN+rVV10": 0.99, "HSE06-D3(BJ)": 1.09, "optB88-vdW": 1.09, "rev-vdW-DF2": 1.11, "ωB97M-V": 1.09}, "agreement": "The slab's 5 methods with dispersion span 0.12 eV, or 12% of r²SCAN+rVV10's value."}, {"quantity": "reaction energy with all the products on the surface, from the layer and the gas apart", "eV": {"r²SCAN+rVV10": -0.28, "HSE06-D3(BJ)": -0.26, "optB88-vdW": -0.28, "rev-vdW-DF2": 0.01, "ωB97M-V": -0.35}, "agreement": "The slab's 5 methods with dispersion lie on both sides of zero, and span 0.36 eV, or 129% of r²SCAN+rVV10's value."}, {"quantity": "reaction energy with its last product in the gas, from the layer and the gas apart", "eV": {"r²SCAN+rVV10": 0.1, "HSE06-D3(BJ)": 0.09, "optB88-vdW": 0.11, "rev-vdW-DF2": 0.34, "ωB97M-V": 0.01}, "agreement": "The slab's 5 methods with dispersion agree on the sign, and span 0.33 eV, about a value near zero."}], "states": [{"state": "the reaction's top", "energy_eV": 0.26, "lengths_Å": {"H91–Cl125": 1.49, "Mo122–O90": 2.04, "O90–H91": 1.29, "Mo122–Cl125": 2.68}, "height_of_its_Mo_above_the_undisturbed_layer's_highest_heavy_atom_Å": -3.4, "bonded_neighbours_Å": {"O90": "Si69 1.63, Mo122 2.04", "H91": "Cl125 1.49", "Mo122": "O123 1.68, O124 1.68, O90 2.04, O94 2.45, Cl126 2.28, Cl125 2.68", "Cl125": "H91 1.49, Mo122 2.68"}, "bader_charges_e": {"O90": -1.43, "H91": 0.5, "Mo122": 2.61, "Cl125": -0.53}, "gap_eV": {"r²SCAN+rVV10": 3.77, "HSE06-D3(BJ)": 4.86}, "dipole_e_Å": -0.92}, {"state": "the products on the surface", "energy_eV": -0.28, "lengths_Å": {"H91–Cl125": 1.3, "Mo122–O90": 1.89, "O90–H91": 2.82, "Mo122–Cl125": 3.1}, "height_of_its_Mo_above_the_undisturbed_layer's_highest_heavy_atom_Å": -3.5, "bonded_neighbours_Å": {"O90": "Si69 1.59, Mo122 1.89", "H91": "Cl125 1.30", "Mo122": "O124 1.68, O123 1.68, O90 1.89, O94 2.45, Cl126 2.31", "Cl125": "H91 1.30"}, "bader_charges_e": {"O90": -1.42, "H91": 0.36, "Mo122": 2.64, "Cl125": -0.33}, "gap_eV": {"r²SCAN+rVV10": 4.22, "HSE06-D3(BJ)": 5.32}, "dipole_e_Å": -0.83}, {"state": "the surface without what leaves", "energy_eV": 0.1, "lengths_Å": {"Mo122–O90": 1.86}, "height_of_its_Mo_above_the_undisturbed_layer's_highest_heavy_atom_Å": -3.6, "bonded_neighbours_Å": {"O90": "Si69 1.61, Mo122 1.86", "Mo122": "O124 1.68, O123 1.68, O90 1.86, O94 2.53, Cl126 2.29"}, "bader_charges_e": {"O90": -1.39, "Mo122": 2.64}, "gap_eV": {"r²SCAN+rVV10": 4.1, "HSE06-D3(BJ)": 5.39}, "dipole_e_Å": -0.76}], "positions_Å": {"the reaction's top": "Si69 5.85 11.42 14.43; O90 6.96 10.63 15.31; H91 6.47 10.57 16.50; O94 6.62 7.90 15.71; Mo122 8.45 9.48 16.11; O123 9.52 10.69 16.55; O124 9.00 8.95 14.61; Cl125 6.56 10.10 17.91; Cl126 9.06 7.87 17.61"}}, {"sort": "an attack at the O that anchors the inhibitor, with a ligand going to the face's Si", "equation": "[C₂F₃O₂]* + MoO₂Cl₂ → Cl* + [C₂F₃O₂]MoO₂Cl", "outcome": "DFT converged a saddle. On the way in between the inhibitors, the potential found no hump that lay above both its own top of the reaction and a level 1.1 eV under the gas.", "doubts": ["Some of these results are doubtful; see the notes after them."], "values": [{"quantity": "energy of the saddle, from the layer and the gas apart", "eV": {"r²SCAN+rVV10": 0.8, "HSE06-D3(BJ)": 0.88, "optB88-vdW": 0.75, "rev-vdW-DF2": 0.92, "ωB97M-V": 0.78}, "agreement": "The slab's 5 methods with dispersion agree on the sign, and span 0.17 eV, or 21% of r²SCAN+rVV10's value."}, {"quantity": "barrier, from the bound precursor to the saddle", "eV": {"r²SCAN+rVV10": 1.54, "HSE06-D3(BJ)": 1.65, "optB88-vdW": 1.54, "rev-vdW-DF2": 1.48, "ωB97M-V": 1.54}, "agreement": "The slab's 5 methods with dispersion span 0.17 eV, or 11% of r²SCAN+rVV10's value."}, {"quantity": "reaction energy with all the products on the surface, from the layer and the gas apart", "eV": {"r²SCAN+rVV10": 0.03, "HSE06-D3(BJ)": 0.06, "optB88-vdW": -0.05, "rev-vdW-DF2": 0.24, "ωB97M-V": 0.01}, "agreement": "The slab's 5 methods with dispersion disagree on the sign, and span 0.29 eV."}, {"quantity": "reaction energy with its last product in the gas, from the layer and the gas apart", "eV": {"r²SCAN+rVV10": 0.53, "HSE06-D3(BJ)": 0.43, "optB88-vdW": 0.62, "rev-vdW-DF2": 0.44, "ωB97M-V": 0.53}, "agreement": "The slab's 5 methods with dispersion agree on the sign, and span 0.19 eV, or 36% of r²SCAN+rVV10's value."}], "states": [{"state": "the reaction's top", "energy_eV": 0.8, "lengths_Å": {"Mo122–O110": 2.19, "Cl125–Si79": 2.21, "Mo122–Cl125": 2.71, "O110–Si79": 2.0}, "height_of_its_Mo_above_the_undisturbed_layer's_highest_heavy_atom_Å": -2.2, "bonded_neighbours_Å": {"Si79": "O70 1.64, O68 1.66, O80 1.68, O110 2.00, Cl125 2.21", "O110": "C109 1.34, Si79 2.00, Mo122 2.19", "Mo122": "O124 1.67, O123 1.68, O110 2.19, O80 2.38, Cl126 2.25, Cl125 2.71", "Cl125": "Si79 2.21, Mo122 2.71"}, "bader_charges_e": {"Si79": 3.26, "O110": -1.31, "Mo122": 2.54, "Cl125": -0.7}, "gap_eV": {"r²SCAN+rVV10": 3.23, "HSE06-D3(BJ)": 4.56}, "dipole_e_Å": -0.75}, {"state": "the products on the surface", "energy_eV": 0.03, "lengths_Å": {"Mo122–O110": 1.92, "Cl125–Si79": 2.03, "Mo122–Cl125": 3.91, "O110–Si79": 3.69}, "height_of_its_Mo_above_the_undisturbed_layer's_highest_heavy_atom_Å": -2.7, "bonded_neighbours_Å": {"Si79": "O70 1.61, O80 1.62, O68 1.64, Cl125 2.03", "O110": "C109 1.33, Mo122 1.92", "Mo122": "O124 1.67, O123 1.68, O110 1.92, Cl126 2.24", "Cl125": "Si79 2.03"}, "bader_charges_e": {"Si79": 3.28, "O110": -1.17, "Mo122": 2.57, "Cl125": -0.77}, "gap_eV": {"r²SCAN+rVV10": 3.4, "HSE06-D3(BJ)": 4.65}, "dipole_e_Å": -0.67}, {"state": "the surface without what leaves", "energy_eV": 0.53, "lengths_Å": {"Cl125–Si79": 2.03}, "bonded_neighbours_Å": {"Si79": "O70 1.61, O80 1.63, O68 1.64, Cl125 2.03", "Cl125": "Si79 2.03"}, "bader_charges_e": {"Si79": 3.28, "Cl125": -0.77}, "gap_eV": {"r²SCAN+rVV10": 5.14, "HSE06-D3(BJ)": 6.61}, "dipole_e_Å": -0.72}], "notes_on_the_results": {"doubts": ["Its saddle wasn't followed down to the reactants and the products."]}}], "rates": {"celsius": [250, 400, 550], "gas_pressure_Pa": 10, "log10_collisions_with_a_site_per_second": [4.2, 4.2, 4.1], "the_whole_molecule": {"vibrations": "estimated", "entropy_of_adsorption_J_per_mol_K_at_400_C_and_1_bar": -163, "desorption": {"log10_prefactor_per_second_at_400_C": 16.4, "arrhenius_activation_energy_eV_at_400_C": {"r²SCAN+rVV10": 0.59, "optB88-vdW": 0.65, "HSE06-D3(BJ)": 0.62, "ωB97M-V": 0.61}, "log10_rate_constant_per_second": {"r²SCAN+rVV10": [10.7, 12.0, 12.8], "rev-vdW-DF2": [12.4, "at once", "at once"], "optB88-vdW": [10.1, 11.6, 12.4], "HSE06-D3(BJ)": [10.4, 11.8, 12.6], "ωB97M-V": [10.5, 11.8, 12.7], "spread": [2.3, null, null]}}, "log10_share_of_sites_taken_if_it_did_not_react": {"r²SCAN+rVV10": [-6.5, -7.9, -8.7], "rev-vdW-DF2": [-8.2, -9.2, -9.8], "optB88-vdW": [-5.9, -7.4, -8.3], "HSE06-D3(BJ)": [-6.2, -7.6, -8.5], "ωB97M-V": [-6.3, -7.7, -8.5], "spread": [2.3, 1.8, 1.5]}}, "reactions": [{"equation": "O–H* + MoO₂Cl₂ → O–MoO₂Cl* + HCl", "vibrations": "calculated and estimated", "over_its_transition_state_from_the_bound_molecule": {"log10_prefactor_per_second_at_400_C": 11.5, "arrhenius_activation_energy_eV_at_400_C": {"r²SCAN+rVV10": 0.86, "rev-vdW-DF2": 0.98, "optB88-vdW": 0.96, "HSE06-D3(BJ)": 0.96, "ωB97M-V": 0.96}, "log10_rate_constant_per_second": {"r²SCAN+rVV10": [3.2, 5.1, 6.2], "rev-vdW-DF2": [2.1, 4.2, 5.5], "optB88-vdW": [2.2, 4.3, 5.6], "HSE06-D3(BJ)": [2.3, 4.3, 5.6], "ωB97M-V": [2.2, 4.3, 5.6], "spread": [1.1, 0.9, 0.7]}}, "log10_reverse_rate_constant_per_second": {"r²SCAN+rVV10": [7.6, 8.9, 9.7], "rev-vdW-DF2": [7.6, 8.8, 9.6], "optB88-vdW": [7.2, 8.5, 9.4], "HSE06-D3(BJ)": [7.2, 8.5, 9.4], "ωB97M-V": [6.2, 7.8, 8.8], "spread": [1.4, 1.1, 0.9]}, "desorption_of_its_by_product": {"log10_rate_constant_per_second": {"r²SCAN+rVV10": [12.5, "at once", "at once"], "rev-vdW-DF2": [13.0, "at once", "at once"], "optB88-vdW": [12.4, "at once", "at once"], "HSE06-D3(BJ)": [12.8, "at once", "at once"], "ωB97M-V": [12.7, "at once", "at once"], "spread": [0.6, null, null]}}, "log10_chance_that_a_colliding_molecule_reacts_before_it_leaves": {"r²SCAN+rVV10": [-7.5, -7.0, -6.6], "rev-vdW-DF2": [-10.4, -9.2, -8.4], "optB88-vdW": [-7.9, -7.3, -6.8], "HSE06-D3(BJ)": [-8.1, -7.5, -7.0], "ωB97M-V": [-8.3, -7.6, -7.1], "spread": [2.9, 2.2, 1.8]}, "log10_rate_per_site_per_second_if_it_were_the_only_reaction": {"r²SCAN+rVV10": [-3.3, -2.8, -2.5], "rev-vdW-DF2": [-6.1, -5.0, -4.3], "optB88-vdW": [-3.7, -3.1, -2.7], "HSE06-D3(BJ)": [-3.9, -3.3, -2.9], "ωB97M-V": [-4.1, -3.4, -3.0], "spread": [2.8, 2.2, 1.8]}}, {"equation": "[C₂F₃O₂]* + MoO₂Cl₂ → Cl* + [C₂F₃O₂]MoO₂Cl, where the inhibitor's group is in square brackets", "vibrations": "estimated", "over_its_transition_state_from_the_bound_molecule": {"log10_prefactor_per_second_at_400_C": 11.5, "log10_rate_constant_per_second": {"r²SCAN+rVV10": [-2.6, 0.6, 2.5], "rev-vdW-DF2": [-2.0, 1.0, 2.9], "optB88-vdW": [-2.6, 0.5, 2.5], "HSE06-D3(BJ)": [-3.6, -0.3, 1.9], "ωB97M-V": [-2.6, 0.5, 2.5], "spread": [1.6, 1.3, 1.0]}}, "log10_rate_per_site_per_second_if_it_were_the_only_reaction": {"r²SCAN+rVV10": [-9.1, -7.3, -6.1], "rev-vdW-DF2": [-10.2, -8.2, -6.9], "optB88-vdW": [-8.5, -6.9, -5.8], "HSE06-D3(BJ)": [-9.8, -7.9, -6.6], "ωB97M-V": [-8.9, -7.2, -6.0], "spread": [1.7, 1.3, 1.1]}}]}}, "run_times": ["annealing of the layer with the learned potential PET-MAD and D3(BJ), 2 runs (121 to 126 atoms): 441 to 444 s each on 16 vCPUs (AMD EPYC).", "search for the precursor's poses on the layer with the learned potential PET-MAD and D3(BJ), 2 runs (126 to 131 atoms): 658 to 1,027 s each on 16 vCPUs (AMD EPYC).", "search for the precursor's reaction in the layer with the learned potential PET-MAD and D3(BJ), 4 runs (126 to 131 atoms): 2,350 to 3,495 s each on 16 vCPUs (AMD EPYC).", "r²SCAN+rVV10 relaxation of a molecule in the DFT code, with the learned potential PET-MAD choosing the steps, 6 runs (2 to 11 atoms): 22 to 350 s each on 8 vCPUs (AMD EPYC, Intel Xeon).", "r²SCAN+rVV10 single point of a molecule in the DFT code, with a search for lower electronic states, 6 runs (2 to 11 atoms): 28 to 190 s each on 8 vCPUs (AMD EPYC, Intel Xeon).", "r²SCAN+rVV10 relaxation, with the learned potential PET-MAD choosing the steps, 19 runs (115 to 131 atoms): 21 to 182 s each on 16 vCPUs (AMD EPYC, Intel Xeon).", "anneals by molecular dynamics, and relaxations with a learned potential, and not DFT, 6 runs (126 to 131 atoms): 111 to 241 s each on one shared H100.", "r²SCAN+rVV10 single point, with a search for lower electronic states, 16 runs (115 to 131 atoms): 74 to 241 s each on 16 vCPUs (AMD EPYC, Intel Xeon).", "r²SCAN+rVV10 search for a saddle in the DFT code, with the learned potential PET-MAD choosing the steps, 8 runs (126 to 131 atoms): 118 to 270 s each on 16 vCPUs (AMD EPYC, Intel Xeon).", "search for a free molecule's chelates with the learned potential PET-MAD and D3(BJ), 4 runs (11 atoms): 27 to 66 s each on 8 vCPUs (AMD EPYC, Intel Xeon).", "rev-vdW-DF2 single point, with a search for lower electronic states, 2 runs (121 to 126 atoms): 62 to 93 s each on 16 vCPUs (Intel Xeon).", "optB88-vdW single point, with a search for lower electronic states, 2 runs (121 to 126 atoms): 41 to 130 s each on 16 vCPUs (AMD EPYC, Intel Xeon).", "HSE06-D3(BJ) single point, with a search for lower electronic states, 2 runs (121 to 126 atoms): 284 to 346 s each on 16 vCPUs (AMD EPYC, Intel Xeon).", "ωB97M-V single point, with a search for lower electronic states, 2 runs (121 to 126 atoms): 814 to 944 s each on 16 vCPUs (AMD EPYC, Intel Xeon).", "rev-vdW-DF2 single point of a molecule in the DFT code, with a search for lower electronic states, 4 runs (2 to 11 atoms): 21 to 55 s each on 8 vCPUs (AMD EPYC, Intel Xeon).", "optB88-vdW single point of a molecule in the DFT code, with a search for lower electronic states, 4 runs (2 to 11 atoms): 24 to 59 s each on 8 vCPUs (AMD EPYC, Intel Xeon).", "HSE06-D3(BJ) single point of a molecule in the DFT code, with a search for lower electronic states, 2 runs (2 to 5 atoms): 23 to 42 s each on 8 vCPUs (AMD EPYC).", "ωB97M-V single point of a molecule in the DFT code, with a search for lower electronic states, 2 runs (2 to 5 atoms): 46 to 53 s each on 8 vCPUs (AMD EPYC).", "HSE06-D3(BJ) single point of a molecule in the DFT code, with a search for lower electronic states, 2 runs (11 atoms): 65 to 89 s each on 16 vCPUs (Intel Xeon).", "ωB97M-V single point of a molecule in the DFT code, with a search for lower electronic states, 2 runs (11 atoms): 130 to 172 s each on 16 vCPUs (Intel Xeon).", "rev-vdW-DF2 single points on 7 structures in the DFT code, with a search for lower electronic states, 2 runs (126 to 131 atoms): 319 to 1,002 s each on 16 vCPUs (AMD EPYC, Intel Xeon).", "optB88-vdW single points on 7 structures in the DFT code, with a search for lower electronic states, 2 runs (126 to 131 atoms): 336 to 1,100 s each on 16 vCPUs (AMD EPYC, Intel Xeon).", "HSE06-D3(BJ) single points on 7 structures in the DFT code, with a search for lower electronic states, 2 runs (126 to 131 atoms): 1,400 to 3,418 s each on 16 vCPUs (AMD EPYC, Intel Xeon).", "ωB97M-V single points on 7 structures in the DFT code, with a search for lower electronic states, 2 runs (126 to 131 atoms): 9,715 to 12,781 s each on 16 vCPUs (Intel Xeon).", "r²SCAN+rVV10 force constants by finite differences in the DFT code, 4 runs (121 to 131 atoms): 255 to 1,150 s each on 16 vCPUs (AMD EPYC, Intel Xeon).", "r²SCAN+rVV10 force constants by finite differences in the DFT code (5 atoms): 425 s on 8 vCPUs (Intel Xeon)."]}